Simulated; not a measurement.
{"formula": "TiMnGa", "space_group": "P6_3/mmc", "property": "orbital make-up of the electronic states", "method": {"name": "r²SCAN, with Löwdin's projections of the states", "program": "our DFT code", "known_error": "In our tests on 61 crystals, our DFT code and VASP agreed within 0.05 eV on a centre and 1 point on a share nine times in ten, but another choice of orbitals often changes a share by 10 to 60% of itself, and typically moves a centre by 0.1 eV, or by 0.3 for an early metal's d and 0.7 for a metal's p."}, "notes": ["Our DFT code projects the states on free atoms' orbitals, made orthogonal by Löwdin's method, and our own script averages over energy, so counts and shares are approximate.", "A shell's centre is the mean energy of the middle 80% of its filled states, over all its element's atoms, and its marks are the means around their 10% and 90% points. Its count includes its share of the bonds, so a formally empty shell has one too.", "Energies are from the Fermi level, and states are counted down to −12 eV, or −17 for Ti 3d, Ga 4s and Ga 4p. A shell may have gaps between its marks, so its centre is a mean and needn't be a level. Weight in a distant band can pull a mark far out, and the centre too.", "Densities of states are of both spins, and are converged to about 5%, except beside narrow peaks and in dips. Those at the Fermi level are averaged over about 0.1 eV, so beside a steep edge they take in its tail.", "The rest of the states lies in shells that aren't named, such as most elements' outer s, or in no orbital, as between the atoms. Most metals' empty p shells aren't projected on, so their neighbours' counts and shares take in part of that weight.", "The remaining notes are on the crystal's structure and ground state.", "r²SCAN can give a metal moments that are too large, or that the real one lacks, and can choose the wrong order.", "r²SCAN's large moments on Mn made several metals' volumes over 5% too large in our tests."], "values": {"filled_shells": {"Ti 3d": {"electrons_per_atom": 2.9, "centre_eV": -1.56, "lower_mark_eV": -4.4, "upper_mark_eV": -0.3}, "Mn 3d": {"electrons_per_atom": 5.6, "centre_eV": -2.74, "lower_mark_eV": -3.9, "upper_mark_eV": -0.9}, "Ga 4s": {"electrons_per_atom": 1.3, "centre_eV": -7.01, "lower_mark_eV": -8.6, "upper_mark_eV": -3.2}, "Ga 4p": {"electrons_per_atom": 2.8, "centre_eV": -2.79, "lower_mark_eV": -5.5, "upper_mark_eV": -0.8}}, "states_at_the_fermi_level_per_eV_per_atom": 0.36, "mean_states_per_eV_per_atom_in_ranges_from_the_fermi_level": {"−1.5 to 0 eV": 0.75, "−0.3 to 0 eV": 0.56, "0 to 0.3 eV": 0.38, "0 to 1.5 eV": 0.67}, "shares_at_the_fermi_level_percent": {"Ti 3d": 43, "Mn 3d": 27, "Ga 4p": 21, "Ga 4s": 2, "the rest": 7}, "states_at_the_fermi_level_per_eV_per_atom_of_its_element": {"Ti 3d": 0.47, "Mn 3d": 0.29, "Ga 4s": 0.018, "Ga 4p": 0.22}}, "structure": {"cell": {"a": 4.362, "c": 5.471}, "sites": [["Ti", "2a", 0, 0, 0], ["Mn", "2c", "1/3", "2/3", 0.25], ["Ga", "2d", "1/3", "2/3", 0.75]], "relaxed_in": "r²SCAN", "starting_structure": "a calculated one from the Alexandria database"}, "ground_state": {"method": "r²SCAN", "program": "our DFT code", "energy_above_hull_meV_per_atom": 0, "magnetic_order": "ferrimagnetic"}, "notes_on_the_results": {"notes": ["Within 1.5 eV of the Fermi level the density of states, per eV and atom and averaged over about 0.1 eV, is highest (1.07) at −0.55 eV. Within 1.5 eV of the Fermi level it is lowest (0.34) at +0.05 eV."]}, "run_times": {"this_property": ["Our DFT code, r²SCAN single point with density of states (6 atoms, 567 k-points, 3,468-point k-mesh for the density of states, spin-polarised): 18 s on 16 vCPUs (AMD EPYC)."]}}